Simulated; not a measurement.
{"formula": "SrCa2Pd8Pt", "space_group": "R-3m", "property": "orbital make-up of the electronic states", "method": {"name": "r²SCAN, with Löwdin's projections of the states", "program": "our DFT code", "known_error": "In our tests on 61 crystals, our DFT code and VASP agreed within 0.05 eV on a centre and 1 point on a share nine times in ten, but another choice of orbitals often changes a share by 10 to 60% of itself, and typically moves a centre by 0.1 eV, or by 0.3 for an early metal's d and 0.7 for a metal's p."}, "notes": ["Our DFT code projects the states on free atoms' orbitals, made orthogonal by Löwdin's method, and our own script averages over energy, so counts and shares are approximate.", "A shell's centre is the mean energy of the middle 80% of its filled states, over all its element's atoms, and its marks are the means around their 10% and 90% points. Its count includes its share of the bonds, so a formally empty shell has one too.", "Energies are from the Fermi level, and states are counted down to −12 eV. A shell may have gaps between its marks, so its centre is a mean and needn't be a level. Weight in a distant band can pull a mark far out, and the centre too.", "Densities of states are of both spins, and are converged to about 5%, except beside narrow peaks and in dips. Those at the Fermi level are averaged over about 0.1 eV, so beside a steep edge they take in its tail.", "The rest of the states lies in shells that aren't named, such as most elements' outer s, or in no orbital, as between the atoms. Most metals' empty p shells aren't projected on, so their neighbours' counts and shares take in part of that weight.", "The empty d shells of Sr and Ca are projected on for the shares, and not for the counts.", "The d shells of Sr and Ca are wide enough to take in part of the neighbours' states, so their weight at the Fermi level can be too high.", "These states are calculated without spin–orbit coupling, which would split Pt 5d."], "values": {"filled_shells": {"Pd 4d": {"electrons_per_atom": 9.4, "centre_eV": -2.59, "lower_mark_eV": -4.3, "upper_mark_eV": -0.9}, "Pt 5d": {"electrons_per_atom": 9.2, "centre_eV": -3.08, "lower_mark_eV": -4.7, "upper_mark_eV": -1.1}}, "states_at_the_fermi_level_per_eV_per_atom": 0.67, "mean_states_per_eV_per_atom_in_ranges_from_the_fermi_level": {"−1.5 to 0 eV": 1.17, "−0.3 to 0 eV": 0.58, "0 to 0.3 eV": 0.58, "0 to 1.5 eV": 0.35}, "shares_at_the_fermi_level_percent": {"Pd 4d": 72, "Pt 5d": 12, "Sr 4d": 3, "Ca 3d": 2, "the rest": 11}, "states_at_the_fermi_level_per_eV_per_atom_of_its_element": {"Sr 4d": 0.21, "Ca 3d": 0.097, "Pd 4d": 0.72, "Pt 5d": 0.96}}, "structure": {"cell": {"a": 5.391, "c": 26.572}, "sites": [["Sr", "3a", 0, 0, 0], ["Ca", "6c", 0, 0, 0.1412], ["Pd", "6c", 0, 0, 0.3324], ["Pd", "18h", 0.1656, 0.8344, 0.2482], ["Pt", "3b", 0, 0, 0.5]], "relaxed_in": "r²SCAN", "starting_structure": "a calculated one from the Open Quantum Materials Database"}, "ground_state": {"method": "r²SCAN", "program": "our DFT code", "energy_above_hull_meV_per_atom": 0, "magnetic_order": "none"}, "notes_on_the_results": {"notes": ["Within 1.5 eV of the Fermi level the density of states, per eV and atom and averaged over about 0.1 eV, is highest (2.02) at the lower end of that range. Within 1.5 eV of the Fermi level it is lowest (0.23) at +1.05 eV."]}, "run_times": {"this_property": ["Our DFT code, r²SCAN single point with density of states, 2 runs (12 atoms, 8×8×8 k-mesh, 14×14×14 k-mesh for the density of states): 40 to 48 s each on 16 vCPUs (AMD EPYC).", "Of these, the runs added for the analysis of the shells (methods run: r²SCAN) used 13 vCPU-minutes.", "Of these, the runs added for the analysis of the Fermi level (methods run: r²SCAN) used 11 vCPU-minutes.", "A calculation may also rest on runs that weren't added for it."]}}